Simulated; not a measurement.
{"formula": "CuFeSe2", "space_group": "P-42m", "property": "orbital make-up of the electronic states", "method": {"name": "r²SCAN, with Löwdin's projections of the states", "program": "our DFT code", "known_error": "In our tests on 61 crystals, our DFT code and VASP agreed within 0.05 eV on a centre and 1 point on a share nine times in ten, but another choice of orbitals often changes a share by 10 to 60% of itself, and typically moves a centre by 0.1 eV, or by 0.3 for an early metal's d and 0.7 for a metal's p."}, "notes": ["Our DFT code projects the states on free atoms' orbitals, made orthogonal by Löwdin's method, and our own script averages over energy, so counts and shares are approximate.", "A shell's centre is the mean energy of the middle 80% of its filled states, over all its element's atoms, and its marks are the means around their 10% and 90% points. Its count includes its share of the bonds, so a formally empty shell has one too.", "Energies are from the valence-band top, and states are counted down to −12 eV, or −17 for Se 4p. A shell may have gaps between its marks, so its centre is a mean and needn't be a level. Weight in a distant band can pull a mark far out, and the centre too.", "The shares of the highest filled and the lowest empty state are means over any states that are degenerate with them. Those within 0.3 eV can differ, since a flatter band nearby can outweigh that state.", "The rest of the states lies in shells that aren't named, such as most elements' outer s, or in no orbital, as between the atoms. Most metals' empty p shells aren't projected on, so their neighbours' counts and shares take in part of that weight.", "These states are calculated without spin–orbit coupling, which would split Se 4p.", "The remaining notes are on the crystal's structure and ground state.", "A real form can lie above another if it is made at high pressure or temperature. DFT can also misrank two forms, as r²SCAN puts rutile above anatase, and hcp Co above bcc.", "r²SCAN's large moments can open a gap in a chalcogenide or pnictide of Fe, Co or Ni that is really a metal, as FeSe is, though a real gap may also be over twice as wide.", "r²SCAN can choose the wrong magnetic order, or give one to a crystal that really has none."], "caution": "The crystal's structure or ground state is in some doubt; see the notes after the results.", "structure": {"cell": {"a": 5.53, "c": 5.45}, "sites": [["Cu", "1a", 0, 0, 0], ["Cu", "1c", 0, 0, 0.5], ["Fe", "2e", 0.5, 0, 0], ["Se", "4n", 0.2599, 0.2599, 0.2549]], "relaxed_in": "r²SCAN", "starting_structure": "a measured one from the Crystallography Open Database"}, "values": {"filled_shells": {"Cu 3d": {"electrons_per_atom": 9.7, "centre_eV": -2.57, "lower_mark_eV": -4.1, "upper_mark_eV": -1.1}, "Fe 3d": {"electrons_per_atom": 6.3, "centre_eV": -3.96, "lower_mark_eV": -5.4, "upper_mark_eV": -1.3}, "Se 4p": {"electrons_per_atom": 4.7, "centre_eV": -3.5, "lower_mark_eV": -5.5, "upper_mark_eV": -0.9}}, "shares_within_0.3_eV_of_the_valence_band_top_percent": {"Se 4p": 60, "Cu 3d": 29, "Fe 3d": 9, "the rest": 3}, "shares_within_0.3_eV_of_the_conduction_band_bottom_percent": {"Fe 3d": 78, "Se 4p": 11, "Cu 3d": 3, "the rest": 7}, "shares_of_the_highest_filled_state_percent": {"Se 4p": 64, "Cu 3d": 28, "Fe 3d": 6, "the rest": 2}, "shares_of_the_lowest_empty_state_percent": {"Fe 3d": 89, "Cu 3d": 1, "Se 4p": 1, "the rest": 9}}, "ground_state": {"method": "r²SCAN", "program": "our DFT code", "energy_above_hull_meV_per_atom": 25, "magnetic_order": "antiferromagnetic"}, "notes_on_the_results": {"notes": ["The remaining notes are on the crystal's structure and ground state.", "The crystal's relaxation began in space group P-42c with 16 atoms in the primitive cell, and ended within 0.03 Å of the higher symmetry of space group P-42m.", "The crystal lies 25 meV per atom above another structure of this formula, one from our own calculations in space group P-42m too but with its atoms arranged differently."]}, "run_times": {"this_property": ["Our DFT code, r²SCAN single point with density of states (16 atoms, 108 k-points, 500-point k-mesh for the density of states, spin-polarised): 56 s on 16 vCPUs (AMD EPYC)."]}}